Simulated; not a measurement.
{"formula": "UB4", "space_group": "P4/mbm", "property": "electric field gradients and quadrupole couplings", "method": {"name": "r²SCAN", "program": "dft", "known_error": "In our tests on 74 crystals, none a known magnet or with a U, 83 quadrupole couplings lay typically 10% from the measured ones, but small ones can be far off, and in four salts with nearly degenerate d orbitals Fe's Mössbauer splittings were mostly 1.6 to 3 times too large."}, "notes": ["The gradients are for atoms at rest. Vzz is the tensor's principal value of largest size. A coupling is the size of eQVzz/h, for the isotope's tabulated quadrupole moment Q (Stone, IAEA, INDC(NDS)-0833, 2021). A site's number counts its element's sites in the structure's order.", "Spin–orbit coupling is left out, which can move the gradients at and beside U. In our tests it moved some heavy elements' by next to nothing, and Bi's in Bi₂Se₃ by over half.", "The remaining notes are on the crystal's structure and ground state.", "A partly filled 5f shell has several states in r²SCAN, and a calculation can end in one that is up to 0.1 eV per atom above the lowest, with another gap and another ranking of the magnetic orders. In our tests, r²SCAN's volumes for metals with moments on uranium ran from 4% too small to 7% too large.", "DFT can miss strong correlation in the 5f bands of uranium, so the real states at the Fermi level may be quite different.", "r²SCAN can give a metal moments that are too large, or that the real one lacks, and can choose the wrong order."], "caution": "Some of these results are doubtful; see the notes after them.", "values": {"sites": {"U": {"Vzz_1e21_V_per_m2": null}, "B1": {"Vzz_1e21_V_per_m2": -0.59, "asymmetry": 0.15, "Vzz_axis": "along c (towards a neighbouring B)", "isotope": "11B", "quadrupole_coupling_size_MHz": 0.58, "highest_NQR_line_MHz": 0.291}, "B2": {"Vzz_1e21_V_per_m2": 0.92, "asymmetry": 0.12, "Vzz_axis": "along c", "isotope": "11B", "quadrupole_coupling_size_MHz": 0.906, "highest_NQR_line_MHz": 0.454}, "B3": {"Vzz_1e21_V_per_m2": -0.59, "asymmetry": 0.79, "Vzz_axis": "at right angles to c", "isotope": "11B", "quadrupole_coupling_size_MHz": 0.575, "highest_NQR_line_MHz": 0.316}}}, "structure": {"cell": {"a": 7.096, "c": 4.013}, "sites": [["U", "4g", 0.1887, 0.6887, 0], ["B", "4e", 0, 0, 0.2004], ["B", "4h", 0.4122, 0.9122, 0.5], ["B", "8j", 0.0377, 0.1774, 0.5]], "relaxed_in": "r²SCAN", "starting_structure": "a measured one from the Crystallography Open Database"}, "ground_state": {"method": "r²SCAN", "program": "dft", "energy_above_hull_meV_per_atom": 0, "magnetic_order": "antiferromagnetic"}, "notes_on_the_results": {"notes": ["In 10²¹ V/m², Vzz comes out as −22.8 (asymmetry 0.83) at U. That isn't given as a value, since the f shell may be partly filled, and this calculation can't be relied on for which of its orbitals are filled.", "By Löwdin's projections, B1's p orbital along the axis of Vzz holds 0.86 electrons, and the two across it 0.80 each on average; B2's p orbital along the axis of Vzz holds 0.79 electrons, and the two across it 0.86 each on average; B3's p orbital along the axis of Vzz holds 0.85 electrons, and the two across it 0.79 each on average. These counts move charge from anions to cations, so they compare only between sites with like neighbours, and to about 0.03 electron. In our tests an imbalance of under 0.2 electron followed the gradient poorly.", "The gradients are those of the magnetic state, whose order, uneven filling of the orbitals or slight distortion can give a site a gradient or an asymmetry that the structure's symmetry forbids. Where it makes a site's atoms differ, the largest is given. Vzz runs from −0.59 to +0.51 at B3. An NQR line leaves out the hyperfine field of that order, which would split it.", "Where the asymmetry is near 1, Vzz's sign and axis say little.", "The remaining notes are on the crystal's structure and ground state.", "The ground state's moments on uranium are the spins alone, without the orbital moments that spin–orbit coupling brings. The real moments on uranium, and their order, may be quite different, and in many such metals they vanish.", "In its magnetic order, a distortion strains the crystal by up to 0.2% and shifts atoms by up to 0.01 Å, which is averaged out in the structure that is given.", "Spin–orbit coupling takes the ground state's density of states at the Fermi level from 0.11 to 0.22 per eV per atom."]}, "run_times": {"this_property": ["r²SCAN single point with electric field gradients, 2 runs (20 atoms, spin-polarised): 5.0 min (450 k-points) and 11 min (980 k-points) on 16 vCPUs (AMD EPYC).", "r²SCAN single point (20 atoms, 450 k-points, spin-polarised): 5.2 min on 16 vCPUs (AMD EPYC).", "Together these used 5.6 vCPU-hours."]}}